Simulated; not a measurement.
{"formula": "TiV2Sb", "space_group": "Ama2", "property": "plasma frequency and Fermi velocity", "method": {"name": "r²SCAN", "program": "The DFT code and BoltzTraP2 26.3.1", "known_error": "In our tests on 28 metals, its plasma frequencies missed the measured ones by 13% in the median and were mostly too high, most of all in the magnets Fe and FeSn, at 1.7 and 2.6 times the measured."}, "notes": ["BoltzTraP2 interpolated the bands from 156 irreducible k-points. The sums over the Fermi surface are at 300 K, without spin–orbit coupling. The plasma frequency is Drude's, unscreened. All electrons are taken to have one mean free path λ, which isn't calculated. Correlations that make electrons heavier are left out.", "These are the figures of the magnetic order that is given, and can change much with that order.", "The remaining notes are on the crystal's structure and ground state.", "r²SCAN can give a metal moments that are too large, or that the real one lacks, and can choose the wrong order."], "structure": {"cell": {"a": 5.025, "b": 7.093, "c": 7.12}, "sites": [["Ti", "4b", 0.25, 0.1275, 0], ["V", "4a", 0, 0, 0.3767], ["V", "4b", 0.25, 0.3766, 0.2524], ["Sb", "4b", 0.25, 0.2476, 0.6257]], "relaxed_in": "r²SCAN", "starting_structure": "a calculated one from the Open Quantum Materials Database"}, "values": {"plasma_frequency_eV": 2.13, "rms_fermi_velocity_1e5_m_per_s": 1.63, "resistivity_times_mean_free_path_1e-16_ohm_m2": 19.0, "lowest_plasma_frequency_eV": 2.02, "highest_plasma_frequency_eV": 2.22, "resistivity_times_mean_free_path_along_best_axis_1e-16_ohm_m2": 17.2, "resistivity_times_mean_free_path_along_worst_axis_1e-16_ohm_m2": 20.5}, "ground_state": {"method": "r²SCAN", "program": "dft", "energy_above_hull_meV_per_atom": 43, "magnetic_order": "antiferromagnetic"}, "notes_on_the_results": {"notes": ["The plasma frequency is 2.22 eV along b, 2.14 along a and 2.02 along c, with a root mean square of 2.13. On their own k-mesh, these sums have 1.04 states per eV and atom at the Fermi level.", "The resistivity times λ is 17.2 × 10⁻¹⁶ Ω m² along b, 19.7 along a and 20.5 along c, with a harmonic mean of 19.0."]}, "run_times": {"this_property": ["r²SCAN single point with band energies, 3 runs (16 atoms, 350 k-points, spin-polarised): from 47 s (bands at 60 k-points) to 2.3 min (bands at 320 k-points) on 16 vCPUs (AMD EPYC), summing to 4.2 min.", "BoltzTraP2, band interpolation and Boltzmann transport, 2 runs (16 atoms, 26 bands): 4 s (60 irreducible k-points) and 6 s (156 irreducible k-points) on 4 vCPUs (AMD EPYC).", "Together these used 69 vCPU-minutes."]}}